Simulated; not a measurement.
{"formula": "LaNbO4", "space_group": "Cmc2_1", "property": "piezoelectric response", "method": {"name": "r²SCAN, from the Berry phases and stresses of strained cells, the Born charges and the vibrations at Γ, at 0 K", "program": "dft", "known_error": "In our tests of r²SCAN on three crystals like wurtzite, d₃₃ was 2 to 20% from the measured one, and a soft crystal's coefficients, or those whose electrons' and atoms' parts largely cancel, can be much further off."}, "notes": ["The coefficients are the independent ones of one domain, in Voigt's notation, with x along a and y in the plane of a and b. e is for a held strain, and d for a free crystal. Both change sign in the inverted crystal.", "The remaining notes are on the crystal's structure and ground state.", "In a wide-gap oxide of Ti, V, Nb, Ta, Mo or W, the gap in r²SCAN is typically 0 to 15% below the measured edge of absorption, by our tests."], "caution": "Some of these results are doubtful; see the notes after them.", "values": {"largest_longitudinal_e_C_per_m2": null, "largest_longitudinal_d_pC_per_N": null, "largest_shear_d_pC_per_N": null, "size_of_hydrostatic_d_pC_per_N": null, "largest_longitudinal_g_mV_m_per_N": null, "largest_thickness_coupling_k2_percent": null, "largest_shear_thickness_coupling_k2_percent": null, "largest_clamped_film_e31f_C_per_m2": null, "largest_harvesting_figure_GPa": null, "e_C_per_m2": null, "d_pC_per_N": null}, "structure": {"cell": {"a": 3.947, "b": 14.639, "c": 5.682}, "sites": [["La", "4a", 0, 0.1702, 0], ["Nb", "4a", 0, 0.4148, 0.0497], ["O", "4a", 0, 0.0861, 0.5923], ["O", "4a", 0, 0.2998, 0.2585], ["O", "4a", 0, 0.3377, 0.7868], ["O", "4a", 0, 0.4682, 0.4037]], "relaxed_in": "r²SCAN", "starting_structure": "a calculated one from the Alexandria database"}, "ground_state": {"method": "r²SCAN", "program": "dft", "energy_above_hull_meV_per_atom": 33, "magnetic_order": "none"}, "notes_on_the_results": {"notes": ["No reliable coefficients were found. With the atoms free, the lowest eigenvalue of the elastic constants, which counts a shear's constant twice, is −125.3 GPa. That rests on the vibration at 13 cm⁻¹, a small error in which would change it greatly, so the calculation can't tell whether the crystal is mechanically stable. The lowest eigenvalue belongs to the strain ε₆, with x along a and y in the plane of a and b. What the strained cells gave in r²SCAN follows. Those numbers are for a cell that is held in this shape, and don't count as results. Elastic constants, with the atoms free and no field: C₁₁ = 368, C₁₂ = 73.2, C₁₃ = 145, C₂₂ = 143, C₂₃ = 83.5, C₃₃ = 205, C₄₄ = 60.5, C₅₅ = 87.1 and C₆₆ = −62.6 GPa. Piezoelectric stress coefficients, with x along a and y in the plane of a and b: e₁₅ = 8.17, e₂₄ = 0.30, e₃₁ = 0.47, e₃₂ = −0.77 and e₃₃ = −2.61 C/m².", "The lowest vibration at Γ, at 13 cm⁻¹, is too near zero to tell whether the crystal would distort.", "The remaining notes are on the crystal's structure and ground state.", "The crystal lies 33 meV per atom above another structure of this formula, a measured one (COD 1525401) in space group C2/c."]}, "run_times": {"this_property": ["r²SCAN DFPT Γ-point phonons, permittivity and Born charges with their ground state (12 atoms, 60 k-points, further k-points of its own for the field's response): 33 s on 16 vCPUs (Intel Xeon).", "r²SCAN DFPT Γ-point phonons with their ground state (12 atoms, 216 k-points): 54 s on 16 vCPUs (Intel Xeon).", "r²SCAN single point with Berry-phase polarisation, 7 runs (12 atoms, 245 k-points): 22 to 32 s each on 4 vCPUs (Intel Xeon), summing to 3.5 min.", "Together these used 37 vCPU-minutes."]}}